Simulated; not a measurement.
{"formula": "Pb4Zr3TiO12", "space_group": "P1", "property": "point defect", "of": {"defect": "Pb vacancy", "site": ["Pb", "1a", 0.2376, 0.5019, 0.7444]}, "method": {"name": "HSE06 supercell at one k-point, with the atoms held where r²SCAN left them after a search in PBEsol, and corrected for its size", "program": "VASP 6.6.1, with our DFT code for the band gap and the permittivities, and pydefect 0.10.1 for the correction", "known_error": "This sort of defect wasn't checked systematically, but donors' levels deeper than 0.1 eV were 0.3 eV from measured ones on average, and anion vacancies' 0.5 eV; it binds localised holes less deeply than our study in r²SCAN, by up to 2 eV in the widest gaps."}, "notes": ["In such a compound of Pb and Ti, HSE06's gap may be too wide as well as too narrow, and the levels' depths err with it.", "The remaining notes are on the crystal's structure and ground state.", "In a wide-gap oxide of Ti, V, Nb, Ta, Mo or W, the gap in r²SCAN is typically 0 to 15% below the measured edge of absorption, by our tests.", "With spin–orbit coupling a gap in r²SCAN is usually too narrow, so it needn't be nearer the real one than the gap without."], "caution": "Some of these results are doubtful; see the notes after them.", "values": {"host_band_gap_eV": 3.97, "stable_charges": null, "transition_levels": [{"charges": "0/-1", "above_valence_band_eV": null, "below_conduction_band_eV": null}, {"charges": "-1/-2", "above_valence_band_eV": null, "below_conduction_band_eV": null}]}, "structure": {"cell": {"a": 5.81, "b": 5.876, "c": 10.075, "alpha": 73.4, "beta": 90.15, "gamma": 60.12}, "sites": [["Pb", "1a", 0, 0, 0], ["Pb", "1a", 0.2376, 0.5019, 0.7444], ["Pb", "1a", 0.4798, 0.0087, 0.476], ["Pb", "1a", 0.7277, 0.5178, 0.2364], ["Zr", "1a", 0.1369, 0.6946, 0.3721], ["Zr", "1a", 0.6442, 0.6903, 0.8777], ["Zr", "1a", 0.892, 0.1885, 0.6255], ["Ti", "1a", 0.3901, 0.1994, 0.1219], ["O", "1a", 0.0122, 0.8871, 0.5159], ["O", "1a", 0.0321, 0.3847, 0.0228], ["O", "1a", 0.0361, 0.3901, 0.4848], ["O", "1a", 0.2971, 0.8864, 0.7402], ["O", "1a", 0.3059, 0.9024, 0.2602], ["O", "1a", 0.3111, 0.3876, 0.2541], ["O", "1a", 0.5038, 0.9061, 0.0148], ["O", "1a", 0.5144, 0.39, 0.5116], ["O", "1a", 0.5263, 0.3901, -0.0004], ["O", "1a", 0.7748, 0.9036, 0.2382], ["O", "1a", 0.8227, 0.8853, 0.7706], ["O", "1a", 0.82, 0.3858, 0.7708]], "relaxed_in": "r²SCAN", "starting_structure": "a calculated one from the Materials Project"}, "ground_state": {"method": "r²SCAN", "program": "our DFT code", "energy_above_hull_meV_per_atom": 35, "magnetic_order": "none"}, "notes_on_the_results": {"notes": ["Charges from +2 to −2 were calculated, in a supercell of 60 atoms whose images lie 10.1 Å apart. There, at one mean-value k-point, away from Γ, VASP relaxed 41 defect structures with PBEsol, and then, with r²SCAN, the best at each charge that the defect held. A relaxation stops, often at its first step in the second functional, once it is predicted to gain under 4 meV more in the first or 8 meV in the second, and that gain is counted. One that runs out of steps may have up to 50 meV left. The size correction (after Kumagai and Oba) uses a static permittivity of 36 to 136 by axis. Of three sites it is on the one that is lowest at a charge of −2, by 0.16 and 0.23 eV in PBEsol. Its other charges were started only there, and on another site its levels may differ. Of the four sites that Pb has, only three were calculated.", "VASP then ran HSE06 on two of the defect's structures and on the perfect cell, with the atoms held. Those are the states that were stable in r²SCAN or might become so, and the hybrid hasn't tested any other charge. The valence-band top is the perfect cell's highest level, moved by r²SCAN's step from its k-point to the true top, and the gap of 4.0 eV is HSE06's by our DFT code. These values leave out spin–orbit coupling, which narrows the ground state's gap by 0.10 eV.", "The study in r²SCAN has these doubts. A hole traps itself beside it by 0.30 eV, and in the perfect crystal by perhaps 0.26 eV, so the defect hardly binds it, and the energy and levels at a charge of −1 aren't counted. The hybrid ran only on its structures, so a level beside a charge of −1 isn't settled here either.", "As the Fermi level rises through the gap, the defect's charge seems to go from 0 to −1, then −2. (0/−1) isn't settled: at a charge of 0, a further hole may well be held like the one before it, but this method can't show by how much. (−1/−2) isn't settled: at a charge of −1, the study in r²SCAN, with self-interaction taken out, traps its hole, and the hybrid binds it less than that study does, and by under 0.6 eV if at all, on a structure from that study. It isn't known whether the defect can turn positive.", "Counting from the valence-band top, the study from r²SCAN's energies, in the same gap, has (0/−1) not settled; (−1/−2) at 0.30 eV. That study's energy at a charge of −1 isn't plain r²SCAN's, whose self-interaction tends to spread a carrier. The trapped hole's energy is taken from its orbital, as calculated in the same structure without that carrier. Not all of that study's levels are settled.", "At a charge of −2, its 6 nearest O (at first 2.43 to 2.89 Å away) move about 0.2 Å outwards.", "With self-interaction taken out, the study in r²SCAN traps a hole 0.30 eV from the valence-band top, at a charge of −1. Methods can differ by half an eV or more on such a carrier, even on one structure.", "At a charge of +2 and 0 at least one starting structure didn't settle, or rearranged the whole cell, and is left out. At a charge of 0 or above, the vacancy's holes can bond the anions around it in many ways. So further starting structures brought those anions together, or moved one towards the empty site. The most promising new structures, if any, were also relaxed in r²SCAN, and count where it finds them clearly lower. A still lower one isn't ruled out.", "These further numbers aren't settled. A state at a charge of −1 isn't counted, since a carrier is bound less than in r²SCAN with its self-interaction taken out. If it is counted, then by HSE06's own states, at −1 and −2, (−1/−2) lies 0.04 eV above the valence-band top.", "Another form of this crystal is 4 meV per atom lower, so this one may be unstable to a distortion that this supercell can't hold."]}, "run_times": {"this_property": ["Our DFT code, r²SCAN single point (20 atoms, 32 k-points): 38 s on 4 vCPUs (Intel Xeon).", "Our DFT code, HSE06 single point with band energies (20 atoms, 24 k-points, bands at 3 k-points): 2.1 min on 16 vCPUs (AMD EPYC).", "Our DFT code, r²SCAN single point with band energies (20 atoms, 75 k-points, bands at 4 k-points): 14 s on 16 vCPUs (AMD EPYC).", "Our DFT code, r²SCAN DFPT Γ-point phonons, permittivity and Born charges with their ground state (20 atoms, 32 k-points, further k-points of its own for the field's response): 1.8 min on 16 vCPUs (AMD EPYC).", "Our DFT code, r²SCAN DFPT Γ-point phonons with their ground state (20 atoms, 140 k-points): 4.0 min on 16 vCPUs (AMD EPYC).", "pydefect, finite-size charge corrections, 40 runs: 1 to 5 s each on 4 vCPUs (AMD EPYC), summing to 91 s.", "Its runs, timed or not, include those on the perfect crystal, and the semilocal search for the defect's structures."]}}